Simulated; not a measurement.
{"film": "amorphous In–Ga–Zn oxide (In:Ga:Zn = 5:1:3)", "defect": "one added H", "series": "Added H atoms in amorphous In–Ga–Zn oxide (In:Ga:Zn = 5:1:3), from site to site", "method": "Plane-wave PAW DFT in our DFT code, at the one k-point (¼, ¼, ¼) and at the film's own fixed lattice. r²SCAN found the structures, with the middle of a smooth cutoff at 330 eV in the searches and then at 540 eV. HSE06, DD-PBE0 and HISS are single points at those structures, at 510 eV. DD-PBE0 has 1/ε∞ = 0.255 of exact exchange, by the film's calculated ε∞, and HISS is a double range-separated hybrid. An even number of electrons was relaxed without spin, and then tested for a lower magnetic state in r²SCAN, but in the hybrids only at saddles with a narrow gap. \"HSE06, relaxed\" is no single point, but has each structure converged again in HSE06. At each charge DFT relaxed starting structures about the site, and for a full shell that stayed there a learned potential proposed more. The lowest form at the site was taken, which needn't be the lowest in the cell. Where hops were searched, it then settled, step by step, into any lower minimum that it reaches with its electrons kept, either over less than 0.2 eV or, if that minimum is no hop away, by a way no higher than its lowest hop. Values are for the settled form unless they say otherwise. H was searched throughout one sphere, of radius 3.5 Å about an O, so its forms lie at different places. At +1 it's a hydroxyl. At −1 it was searched as H⁻ on metal, and separately as a hydroxyl beside two electrons that metals trap within 4.2 Å of the H, and a level takes the lower of those in each method unless it says otherwise. That second search mostly began by drawing two metals together as the O between them made way. It had no learned potential, hops or settling, so how fast its form arises is unknown, and charge 0 wasn't started from it. A hop moves an O or H by over 1.5 Å to another site, or changes what an H is bonded to. It keeps any trapped electrons at every minimum and saddle on its way, and in r²SCAN has a barrier back of at least 0.15 eV. Its barrier is r²SCAN's highest saddle over the start, with no zero-point energy or correction for images. Where it has several, those within 0.1 eV of that one were tested too, and some lower ones, as where its prefactor is large. Its rate adds the waiting time over any of them that lengthens the wait by a quarter or more in some method. An untested one may still be the slowest. A rate is along that one way, and counts no time in any minimum but the start. A hop's end may fall further. A single hop may be undone, so these aren't the activation energies of diffusion. Climbing-image nudged elastic bands (NEBs) ran towards the likeliest neighbouring minima. A saddle was sought at each hump, and any that converged was relaxed down both sides, until saddles, or NEBs with no hump, joined the two ends, or a few rounds had run. The lowest hops found are given, with each sort of end in turn. Rates are from harmonic transition-state theory with quantum modes and no thermal expansion, times Skodje and Truhlar's tunnelling factor for a parabolic barrier. A prefactor is one saddle's rate divided by exp(−barrier/kT), so it includes the zero-point energy, which the barrier leaves out. Every method's rate has r²SCAN's prefactor, in which any other mode within 15 cm⁻¹ of zero counts as 15. The modes are the whole cell's, at the lower cutoff. Structures and charges are r²SCAN's. In, Ga and Zn count as bonded to O within 2.65, 2.35 and 2.5 Å, and to H within 2.45, 2.2 and 2.25. A bond to O is broken or made if it passes that by 0.15 Å on both sides. Coordinates are in Å from the O, the vacant site, the H or the middle of two H.", "film's_making": "The film is modelled by 6 cubic, periodic and stoichiometric cells of 168 atoms, with no surface and no hydrogen of their own. A learned potential cooled each from a melt, at 10 K/ps from 1,900 to 700 K, at no pressure. 2 more of this film's cells were dropped for beginning to crystallise. r²SCAN relaxed the cells to zero pressure, though a cube keeps a shear stress of about 1 GPa, and aged them: it put a vacancy (neutral, and +2) or a proton at each O, or a hydride beside each metal atom, relaxed, undid that and relaxed again, and kept any form that was over 0.04 eV lower with no O–O or metal–metal bond. A wider search can still find lower ones. A sputtered or ALD film isn't made so, and its structure may differ.", "known_errors": "At 34 sites r²SCAN's search was repeated with twice the effort and another seed. Of their 50 lowest barriers, 37 stayed within 0.05 eV. The rest moved by a median of 24%, and three several-fold, mostly as the defect began in another form. At the full cutoff and with opposite finite differences, 12 hops' r²SCAN prefactors moved by 0.08 of a decade (root mean square; 20%), but the harmonic approximation itself wasn't tested. Converged again in cells eight times as large, in r²SCAN at the lower cutoff, 61 barriers moved by 0.10 eV (root mean square; 12% of their mean), and most where the defect rearranges the film widely. Nine more had saddles whose filled level lay over r²SCAN's conduction edge or within 0.3 eV of it, and at least four of those ionised. Even with their electrons kept at the defect, the nine fell by 25% on average (17% in HSE06 at those structures), and two by over 75%. At the same structures, 31 r²SCAN barriers differed in VASP by 0.05 eV (root mean square; 6%). Against the RPA at the same structures, 36 barriers of defects with H were on average 12% lower in r²SCAN, and 7 to 8% in HSE06 and DD-PBE0, while HISS's scattered by 12%. For 24 of bare vacancies, the root mean square difference was 5% in HSE06 and DD-PBE0, 10% in r²SCAN and 14% in HISS. ", "lab_check": "We found no measurement of single hops in a film, or of H⁻'s, so only H⁺'s long-range diffusion was tested. For H⁺ in crystalline In₂O₃, HSE06's diffusivity at 450 °C was 6 times the measured one, within our bar of 30 times, but its activation energy was 44% (0.21 eV) too high, which misses our bar of 25%. In amorphous InGaZnO₄, HSE06's diffusivity (a geometric mean of eight cells) was off from four measured ones by a factor of 12 (from the logarithms' root mean square), within the bar of 30, being about 12 times too low at 100 °C and 19 times too high at 400. Its activation energy was 54% (0.44 eV) over the slope through those four, which misses the bar of 25%, and the other methods' were 46 to 68% over. The search was widened after the first comparison, in which HSE06 had a factor of 14 and 61%. The four are from one study, by way of a later paper's figure, of films rich in H whose ratio we took to be 1:1:1, and don't lie on one line: deuterium's slope up to 200 °C is 0.89 eV, and H's from 300 °C is 1.29. In crystalline ZnO, where we set no bar as measured slopes disagree, HSE06's diffusivity at 300 °C was about 85 times two measured ones, which traps may lower. Models of films' anneals and transistors' drift that were built on like calculations have missed their tests against measurements.", "cell": {"atoms": "In40 Ga8 Zn24 O96", "side_Å": 13.02, "film's_density_g/cm³": 6.31}, "site": "cell 4, site 101, an O that was chosen at random, apart from its cell's others", "charges": [{"charge": "+1", "start": {"hydrogen_is": "a hydroxyl", "hydrogen": [{"nearest_O_Å": 1.002, "next_O_Å": 1.57, "between_those_O_Å": 2.55, "nearest_O's_metals": "Zn at 2.01 Å (4 O), In at 2.17 Å (5 O), In at 2.30 Å (6 O)", "Bader_charge_e": 0.61}]}, "search": "31 relaxations at neighbouring places, 21 NEBs and 29 saddles", "hops": [{"hop": "the proton moves to another O", "saddles_on_the_way": 2, "at_the_highest": "H turns on its O", "H_moves_Å": [2.67], "film's_change": {"furthest_move": "O by 0.91 Å", "move_over_0.5_Å": "1 O and 1 Ga", "bonds_broken": "1 In–O and 1 Ga–O", "bonds_made": "1 In–O, 1 Ga–O and 1 Zn–O"}, "saddle": {"its_unstable_mode_moves_most": "H", "hydrogen": [{"nearest_O_Å": 0.966, "next_O_Å": 2.41, "between_those_O_Å": 2.88, "nearest_O's_metals": "In at 2.11 Å (5 O), In at 2.12 Å (6 O)", "Bader_charge_e": 0.52}], "atoms_within_3.5_Å_of_the_moving_H_xyz": "H 0.00 0.00 0.00; O -0.02 -0.38 -0.89; Zn 1.54 0.76 1.10; In -1.79 0.67 -1.42; In 0.58 -2.30 -0.25; O 1.60 -1.20 1.35; O 1.29 2.02 -0.32; O -0.13 1.05 2.37; O -2.66 0.19 0.42; O -1.06 -2.37 1.06; Zn -1.78 1.61 1.56; O -1.59 2.67 -0.20; O -0.57 0.47 -3.39", "imaginary_wavenumber_cm⁻¹": 291}, "end": {"hydrogen_is": "a hydroxyl", "hydrogen": [{"nearest_O_Å": 0.98, "next_O_Å": 1.92, "between_those_O_Å": 2.67, "nearest_O's_metals": "In at 2.13 Å (6 O), In at 2.15 Å (5 O), Zn at 2.25 Å (5 O)", "Bader_charge_e": 0.59}]}, "end_over_the_start_eV": {"r²SCAN": 0.48, "HSE06": 0.48, "DD-PBE0": 0.47, "HISS": 0.43}, "barrier_eV": {"r²SCAN": 0.74, "HSE06": 0.75, "DD-PBE0": 0.75, "HISS": 0.71}, "barrier's_range_across_methods": {"eV": 0.04, "percent_of_their_mean": 6}, "zero-point_change_eV": 0.01, "rates": {"100 °C": {"prefactor_THz": 5.5, "log10_of_the_rate_per_second": {"r²SCAN": 2.8, "HSE06": 2.6, "DD-PBE0": 2.7, "HISS": 3.2}, "range_in_decades": 0.6, "H's_rate_over_D's": 1.1}, "250 °C": {"prefactor_THz": 6.7, "log10_of_the_rate_per_second": {"r²SCAN": 5.7, "HSE06": 5.6, "DD-PBE0": 5.6, "HISS": 6.0}, "range_in_decades": 0.4, "H's_rate_over_D's": 1.1}, "400 °C": {"prefactor_THz": 7.6, "log10_of_the_rate_per_second": {"r²SCAN": 7.4, "HSE06": 7.3, "DD-PBE0": 7.3, "HISS": 7.6}, "range_in_decades": 0.3, "H's_rate_over_D's": 1.1}}, "notes": ["At the end, relaxing in HSE06 led to another structure, with a move of 0.5 Å, so that has no value."]}, {"hop": "the proton moves to another O", "saddles_on_the_way": 2, "at_the_highest": "H turns on its O", "H_moves_Å": [3.32], "film's_change": {"furthest_move": "O by 0.59 Å", "move_over_0.5_Å": "1 O", "bonds_broken": "3 In–O and 2 Zn–O", "bonds_made": "1 In–O"}, "saddle": {"its_unstable_mode_moves_most": "H", "hydrogen": [{"nearest_O_Å": 0.961, "next_O_Å": 2.19, "between_those_O_Å": 3.04, "nearest_O's_metals": "Zn at 1.97 Å (4 O), In at 2.09 Å (5 O)", "Bader_charge_e": 0.52}], "atoms_within_3.5_Å_of_the_moving_H_xyz": "H 0.00 0.00 0.00; O -0.77 0.38 0.43; Zn -0.68 -1.15 1.68; O 1.90 -1.05 0.24; In 1.70 0.54 -1.28; O -1.50 -2.01 -0.59; In -1.55 2.10 -0.45; O 0.43 2.27 -1.43; O 0.66 -0.72 -2.57; O 0.59 0.13 2.72; Ga -0.78 -1.80 -2.32; O 2.50 1.73 0.24; In 2.59 0.45 1.98", "imaginary_wavenumber_cm⁻¹": 474}, "end": {"hydrogen_is": "a hydroxyl", "hydrogen": [{"nearest_O_Å": 0.974, "next_O_Å": 2.16, "between_those_O_Å": 2.79, "nearest_O's_metals": "In at 2.19 Å (6 O), In at 2.25 Å (7 O), In at 2.28 Å (6 O)", "Bader_charge_e": 0.57}]}, "end_over_the_start_eV": {"r²SCAN": 0.39, "HSE06": 0.34, "DD-PBE0": 0.34, "HISS": 0.26}, "barrier_eV": {"r²SCAN": 0.82, "HSE06": 0.84, "DD-PBE0": 0.84, "HISS": 0.83}, "barrier's_range_across_methods": {"eV": 0.02, "percent_of_their_mean": 2}, "zero-point_change_eV": -0.02, "rates": {"100 °C": {"prefactor_THz": 46.0, "log10_of_the_rate_per_second": {"r²SCAN": 2.6, "HSE06": 2.3, "DD-PBE0": 2.3, "HISS": 2.4}, "range_in_decades": 0.2, "H's_rate_over_D's": 1.3}, "250 °C": {"prefactor_THz": 50.0, "log10_of_the_rate_per_second": {"r²SCAN": 5.8, "HSE06": 5.6, "DD-PBE0": 5.6, "HISS": 5.7}, "range_in_decades": 0.2, "H's_rate_over_D's": 1.3}, "400 °C": {"prefactor_THz": 55.0, "log10_of_the_rate_per_second": {"r²SCAN": 7.6, "HSE06": 7.5, "DD-PBE0": 7.5, "HISS": 7.5}, "range_in_decades": 0.1, "H's_rate_over_D's": 1.3}}}, {"hop": "the proton moves to another O", "saddles_on_the_way": 2, "H_moves_Å": [2.81], "film's_change": {"furthest_move": "O by 0.57 Å", "move_over_0.5_Å": "1 O", "bonds_broken": "1 In–O", "bonds_made": "1 In–O"}, "saddle": {"its_unstable_mode_moves_most": "H", "hydrogen": [{"nearest_O_Å": 1.192, "next_O_Å": 1.26, "between_those_O_Å": 2.45, "nearest_O's_metals": "Zn at 1.98 Å (5 O), In at 2.13 Å (5 O), In at 2.35 Å (6 O)", "Bader_charge_e": 0.59}], "atoms_within_3.5_Å_of_the_moving_H_xyz": "H 0.00 0.00 0.00; O -0.97 0.67 -0.17; O 1.10 -0.61 0.04; Zn -1.52 -0.68 1.18; In 0.85 1.09 -1.59; O -0.15 0.59 2.41; In 1.85 0.97 1.72; O 1.76 2.19 -0.05; O -0.03 -0.31 -2.85; O -2.28 -1.59 -0.79; In 1.02 -2.66 0.85; O -1.00 -2.55 1.59; Ga -1.50 -1.33 -2.52; In -2.11 2.39 -0.68; O -0.25 2.88 -1.77; In 3.14 -1.08 -0.99", "imaginary_wavenumber_cm⁻¹": 982}, "end": {"hydrogen_is": "a hydroxyl", "hydrogen": [{"nearest_O_Å": 0.975, "next_O_Å": 2.03, "between_those_O_Å": 2.76, "nearest_O's_metals": "In at 2.20 Å (6 O), In at 2.25 Å (6 O), In at 2.28 Å (6 O)", "Bader_charge_e": 0.58}]}, "end_over_the_start_eV": {"r²SCAN": 0.36, "HSE06": 0.35, "DD-PBE0": 0.35, "HISS": 0.33}, "barrier_eV": {"r²SCAN": 1.05, "HSE06": 1.11, "DD-PBE0": 1.12, "HISS": 1.2}, "barrier's_range_across_methods": {"eV": 0.14, "percent_of_their_mean": 13}, "zero-point_change_eV": -0.14, "rates": {"100 °C": {"prefactor_THz": 1200.0, "log10_of_the_rate_per_second": {"r²SCAN": 0.8, "HSE06": 0.1, "DD-PBE0": 0.0, "HISS": -1.1}, "range_in_decades": 2.0, "H's_rate_over_D's": 4.8}, "250 °C": {"prefactor_THz": 320.0, "log10_of_the_rate_per_second": {"r²SCAN": 4.3, "HSE06": 3.8, "DD-PBE0": 3.7, "HISS": 3.0}, "range_in_decades": 1.4, "H's_rate_over_D's": 2.9}, "400 °C": {"prefactor_THz": 170.0, "log10_of_the_rate_per_second": {"r²SCAN": 6.3, "HSE06": 5.9, "DD-PBE0": 5.9, "HISS": 5.3}, "range_in_decades": 1.1, "H's_rate_over_D's": 2.3}}, "notes": ["At the end, relaxing in HSE06 led to another structure, with a move of 0.5 Å, so that has no value."]}], "notes": ["It also shifts to and from a neighbouring place, over less than 0.2 eV and with too low a barrier back to count as a hop.", "At the start, relaxing in HSE06 led to another structure, with a move of 0.5 Å, so that has no value."]}, {"charge": "−1", "start": {"hydrogen_is": "H on metal", "hydrogen": [{"nearest_O_Å": 2.338, "its_metals": "In at 1.83 Å (5 O), Zn at 1.87 Å (4 O), In at 2.27 Å (5 O)", "Bader_charge_e": -0.44}]}, "search": "22 relaxations at neighbouring places, 12 NEBs and 16 saddles", "ionising": "It can give electrons to the conduction band, as it becomes a hydroxyl. In r²SCAN the lowest such way found has its top 0.75 eV over the start. That is only an upper bound, and has no rate, since the band lies well over its true edge at this k-point.", "hops": [{"hop": "H moves among the metals", "saddles_on_the_way": 2, "H_moves_Å": [3.35], "film's_change": {"furthest_move": "O by 0.78 Å", "move_over_0.5_Å": "3 O", "bonds_broken": "2 In–O and 1 Zn–O", "bonds_made": "1 In–O and 2 Zn–O"}, "saddle": {"its_unstable_mode_moves_most": "H", "hydrogen": [{"nearest_O_Å": 2.317, "its_metals": "In at 1.71 Å (4 O), In at 2.05 Å (5 O)", "Bader_charge_e": -0.38}], "atoms_within_3.5_Å_of_the_moving_H_xyz": "H 0.00 0.00 0.00; In 1.43 -0.59 0.73; In -0.74 0.98 -1.64; O -2.25 0.53 -0.14; O -0.55 -1.89 1.42; Ga -1.97 -0.62 1.32; O 0.70 -0.40 -2.32; O 0.63 2.27 -0.90; O 1.29 1.12 2.02; Zn -0.10 -2.12 -2.33; O -1.71 -2.39 -1.18; Zn -0.53 1.60 2.85; O 3.33 -0.30 -0.44; In 1.46 2.96 0.83; O -1.80 0.23 2.95", "imaginary_wavenumber_cm⁻¹": 108}, "end": {"hydrogen_is": "H on metal", "hydrogen": [{"nearest_O_Å": 2.282, "its_metals": "In at 1.90 Å (5 O), In at 2.00 Å (4 O), Ga at 2.12 Å (4 O)", "Bader_charge_e": -0.48}]}, "end_over_the_start_eV": {"r²SCAN": 0.26, "HSE06": 0.29, "DD-PBE0": 0.3, "HISS": 0.41, "HSE06, relaxed": 0.31}, "barrier_eV": {"r²SCAN": 0.66, "HSE06": 0.73, "DD-PBE0": 0.74, "HISS": 0.86, "HSE06, relaxed": 0.75}, "barrier's_range_across_methods": {"eV": 0.2, "percent_of_their_mean": 26}, "zero-point_change_eV": -0.05, "rates": {"100 °C": {"prefactor_THz": 29.0, "log10_of_the_rate_per_second": {"r²SCAN": 4.5, "HSE06": 3.6, "DD-PBE0": 3.5, "HISS": 1.9, "HSE06, relaxed": 3.3}, "range_in_decades": 2.7, "H's_rate_over_D's": 1.0}, "250 °C": {"prefactor_THz": 26.0, "log10_of_the_rate_per_second": {"r²SCAN": 7.1, "HSE06": 6.4, "DD-PBE0": 6.3, "HISS": 5.2, "HSE06, relaxed": 6.2}, "range_in_decades": 1.9, "H's_rate_over_D's": 1.0}, "400 °C": {"prefactor_THz": 26.0, "log10_of_the_rate_per_second": {"r²SCAN": 8.5, "HSE06": 7.9, "DD-PBE0": 7.9, "HISS": 7.0, "HSE06, relaxed": 7.8}, "range_in_decades": 1.5, "H's_rate_over_D's": 1.0}}}, {"hop": "H moves among the metals", "saddles_on_the_way": 1, "H_moves_Å": [4.36], "film's_change": {"furthest_move": "O by 0.75 Å", "move_over_0.5_Å": "1 O", "bonds_broken": "1 In–O", "bonds_made": "1 In–O"}, "saddle": {"its_unstable_mode_moves_most": "H", "hydrogen": [{"nearest_O_Å": 2.36, "its_metals": "Zn at 1.75 Å (4 O), In at 2.35 Å (5 O)", "Bader_charge_e": -0.46}], "atoms_within_3.5_Å_of_the_moving_H_xyz": "H 0.00 0.00 0.00; Zn 0.31 1.56 -0.73; In 1.81 -0.18 1.48; O 1.59 -1.75 -0.01; O -1.71 1.62 0.02; Ga -0.12 -2.42 0.11; Zn -2.32 -0.02 -0.81; O 1.10 1.88 1.14; O 0.75 0.36 -2.42; O -1.75 -1.90 -0.52; In -0.93 1.45 2.01; O 0.11 -0.13 2.76; In 1.99 -1.29 -2.07; O -0.86 -2.60 1.87", "imaginary_wavenumber_cm⁻¹": 48}, "end": {"hydrogen_is": "H on metal", "hydrogen": [{"nearest_O_Å": 2.483, "its_metals": "In at 1.98 Å (4 O), In at 2.04 Å (5 O)", "Bader_charge_e": -0.47}]}, "end_over_the_start_eV": {"r²SCAN": -0.18, "HSE06": -0.18, "DD-PBE0": -0.19, "HISS": -0.26}, "barrier_eV": {"r²SCAN": 0.67, "HSE06": 0.81, "DD-PBE0": 0.82, "HISS": 1.01, "HSE06, relaxed": 0.82}, "barrier's_range_across_methods": {"eV": 0.34, "percent_of_their_mean": 41}, "zero-point_change_eV": -0.09, "rates": {"100 °C": {"prefactor_THz": 110.0, "log10_of_the_rate_per_second": {"HSE06": 3.1, "DD-PBE0": 3.0, "HISS": 0.4, "HSE06, relaxed": 3.0}, "range_in_decades": 2.7, "H's_rate_over_D's": 1.4}, "250 °C": {"prefactor_THz": 70.0, "log10_of_the_rate_per_second": {"HSE06": 6.0, "DD-PBE0": 6.0, "HISS": 4.1, "HSE06, relaxed": 6.0}, "range_in_decades": 1.9, "H's_rate_over_D's": 1.2}, "400 °C": {"prefactor_THz": 56.0, "log10_of_the_rate_per_second": {"HSE06": 7.7, "DD-PBE0": 7.6, "HISS": 6.2, "HSE06, relaxed": 7.6}, "range_in_decades": 1.5, "H's_rate_over_D's": 1.1}}, "notes": ["At the saddle, in r²SCAN, the highest filled level lies over the conduction edge or within 0.3 eV of it, so in a larger cell the band may take its electrons.", "At the end, relaxing in HSE06 led to another structure, with a move of 0.6 Å, so that has no value."]}]}], "note_on_the_runs": "A run of rough relaxations has up to four, with the time of all and the steps of the longest.", "run_times": ["rough r²SCAN relaxations of a search, in our DFT code, 15 runs (169 atoms): 92 to 505 s each on 8 vCPUs (AMD EPYC, Intel Xeon).", "rough r²SCAN bands, with their saddles and descents, in our DFT code, 33 runs (169 atoms): 90 to 1,987 s each on 8 vCPUs (AMD EPYC, Intel Xeon).", "r²SCAN saddle search and single point, in our DFT code, 6 runs (169 atoms): 208 to 340 s each on 8 vCPUs (AMD EPYC).", "single points in HSE06, DD-PBE0, HISS, with the search for lower states, in our DFT code, 10 runs (169 atoms): 37 to 92 s each on one H200.", "HSE06 saddle search and single point, in our DFT code, 5 runs (169 atoms): 28 to 29 s each on one H200.", "r²SCAN relaxation and single point, in our DFT code, 5 runs (169 atoms): 155 to 296 s each on 8 vCPUs (AMD EPYC, Intel Xeon).", "HSE06 relaxation and single point, in our DFT code, 5 runs (169 atoms): 21 to 24 s each on one H200.", "the whole cell's rough r²SCAN force constants, by finite differences, in our DFT code, 7 runs (169 atoms): 178 to 213 s each on one H200.", "single points in r²SCAN, HSE06, DD-PBE0, HISS, with the search for lower states, in our DFT code, 2 runs (169 atoms): 42 to 45 s each on one H100."]}